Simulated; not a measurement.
{"material": "amorphous Al₄₀Si₄₀Ca₂₀ oxynitride with 28% N", "nominal_atomic_percent": {"Al": 16.64, "Ca": 8.32, "N": 16.35, "O": 42.04, "Si": 16.64}, "how_its_cells_were_made": "The learned potential PET-MAD-S 1.6 cooled 6 melts of about 101 atoms (starting temperature 3600 to 4100 K) at 80 to 90 K/ps, with its pressure corrected to DFT's, to 45% of their starting temperature, and then to 300 K in a few ps. VASP, in r²SCAN+rVV10 without spin, then relaxed each glass's atoms and volume at 0 K. Springs kept the hot anions from pairing. So fast a quench leaves more disorder than a real glass has, and the composition may really crystallise or unmix.", "cell": "Number 5 of 6. One cell's values scatter about the glass's.", "atoms_in_the_cell": {"Al": 18, "Ca": 8, "N": 16, "O": 43, "Si": 16}, "structure": {"method": "A learned potential's quench, last relaxed in r²SCAN+rVV10 by our DFT code.", "cubic_cell_side_angstrom": 10.74, "positions_angstrom": {"Al": [[0.58, 5.14, 1.83], [0.52, 9.83, 4.57], [6.98, 10.13, 1.68], [8.56, 3.9, 0.52], [2.08, 3.68, 8.22], [2.76, 9.33, 8.43], [3.94, 9.52, 3.45], [4.78, 8.09, 0.07], [3.8, 5.57, 6.48], [3.57, 2.41, 10.7], [8.46, 8.5, 3.83], [1.15, 1.0, 6.97], [6.6, 5.02, 4.89], [6.48, 0.37, 4.18], [2.95, 10.34, 0.48], [4.61, 6.8, 2.84], [1.0, 1.14, 9.47], [4.59, 2.76, 7.69]], "Ca": [[5.65, 8.08, 6.08], [9.94, 5.57, 9.22], [5.49, 5.2, 9.96], [10.01, 8.9, 10.64], [10.28, 4.71, 5.39], [8.73, 10.48, 7.11], [5.77, 10.59, 9.32], [0.29, 2.04, 1.64]], "N": [[3.62, 9.31, 6.78], [10.56, 0.46, 5.82], [10.07, 6.6, 7.06], [4.88, 10.63, 4.73], [0.88, 2.39, 8.22], [4.17, 2.97, 1.6], [2.71, 1.17, 5.99], [3.81, 9.48, 9.88], [3.09, 6.86, 10.65], [8.41, 7.24, 2.39], [8.51, 2.98, 6.94], [0.91, 8.73, 6.12], [10.25, 8.65, 3.54], [0.97, 3.0, 5.07], [0.6, 6.95, 1.34], [3.26, 3.78, 6.69]], "O": [[5.41, 5.73, 5.9], [3.37, 8.13, 2.05], [3.59, 3.24, 9.21], [8.54, 7.31, 9.9], [9.26, 2.56, 4.36], [3.82, 6.05, 8.21], [10.22, 4.33, 0.74], [3.51, 3.08, 4.09], [8.31, 3.99, 9.51], [7.37, 6.77, 7.59], [1.57, 10.62, 8.4], [1.72, 3.83, 2.08], [2.17, 1.28, 0.1], [5.78, 9.36, 0.82], [4.93, 1.26, 0.09], [6.24, 0.99, 2.42], [1.65, 7.74, 8.47], [1.49, 5.19, 8.97], [6.26, 5.78, 3.34], [2.92, 6.87, 5.7], [10.29, 0.76, 10.39], [3.75, 0.12, 2.09], [5.87, 7.36, 9.56], [4.96, 8.11, 3.93], [8.11, 8.25, 5.58], [4.91, 1.03, 7.39], [5.63, 6.83, 1.31], [3.53, 5.45, 2.88], [1.53, 9.28, 0.67], [7.45, 9.84, 3.34], [10.52, 5.7, 3.33], [7.9, 1.42, 9.16], [7.32, 4.96, 1.04], [2.38, 9.3, 4.28], [8.18, 5.66, 5.36], [6.75, 3.29, 4.79], [8.58, 2.21, 0.93], [8.18, 10.42, 0.44], [6.1, 3.34, 8.39], [10.07, 9.04, 8.35], [0.38, 0.76, 3.39], [7.2, 9.23, 8.3], [7.53, 0.9, 5.44]], "Si": [[10.69, 1.71, 4.69], [3.25, 3.89, 2.71], [2.1, 7.75, 1.03], [8.52, 6.85, 6.41], [8.71, 1.07, 10.56], [7.07, 6.26, 1.99], [2.54, 6.45, 9.12], [10.18, 7.21, 2.68], [0.19, 8.04, 7.43], [4.82, 1.39, 1.74], [2.49, 8.44, 5.72], [7.33, 7.74, 8.93], [7.72, 2.97, 8.36], [2.59, 2.75, 5.4], [7.99, 2.48, 5.44], [4.06, 0.18, 6.17]]}}, "density": {"method": "The volume that VASP's r²SCAN+rVV10 gave after the learned potential's quench.", "known_error": "It was 4% from the measured density (root mean square) in 45 oxide glasses and dense films.", "g_per_cm3": 2.91}, "thermal_conductivity": {"method": "Calculated by the harmonic theory of Allen and Feldman, in r²SCAN+rVV10 without spin, by our plane-wave PAW DFT code. That relaxed the cell's atoms again at its volume, to 0.003 eV/Å, and found its force constants by perturbation theory, at 500 eV and Γ. They were interpolated to 4×4×4 wavevectors, with the long-ranged forces of the Born charges. A mode's diffusivity sums its couplings to the others by the heat flux, and we gave that sum's delta function a Gaussian's standard deviation of 1.4 meV, which is four spacings of the lower half of the modes. The modes have Bose–Einstein statistics, and the structure is frozen at every temperature. Anharmonicity, the long free paths of sound waves, any electrons' heat and a film's interfaces are left out.", "known_error": "It usually reads low, and it failed its check on films. For about 55 bulk oxide glasses at room temperature, it gave a median 0.8 of the measured value, and 0.65 to 1.1 for eight in ten. About a quarter of those were measured as diffusivities, which we multiplied by our own heat capacities. For 19 oxide and nitride films the median was 0.8 too, but that range was 0.5 to 1.6, and it predicted the changes between one laboratory's films no better than assuming none. In–Zn and In–Ga–Zn oxides read 0.45 to 0.75, and no oxide of Hf or Zr could be checked. Other temperatures are nearly unchecked, and the cold values can be much lower still, as Si₃N₄'s was at 100 K.", "at_300_k_w_per_m_k": 1.11, "along_x_y_and_z_at_300_k_w_per_m_k": [1.14, 1.11, 1.09], "by_temperature_w_per_m_k": {"100 K": 0.499, "150 K": 0.737, "200 K": 0.906, "250 K": 1.03, "300 K": 1.11, "400 K": 1.23, "500 K": 1.3, "600 K": 1.34}}, "dielectric_response": {"method": "Perturbation theory in r²SCAN+rVV10 by our DFT code, on a shifted 2×2×2 mesh, with the ions' part from the harmonic modes at Γ. One soft mode can dominate that part in a cell.", "known_error": "These weren't themselves checked against measurements. In 356 oxide cells both constants were a median 2% above those of a method in VASP, whose static constant erred by about 25% against measured oxides. That one was 1.6 to 1.8 times too high for five of nine films with much La or Zr, and only 0.4 to 0.6 of the four highest measured constants, those of Nb₂O₅, SrTa₂O₆, LaLuO₃ and a bismuth borate.", "electronic_dielectric_constant": 3.05, "static_dielectric_constant": 8.96, "mean_born_charges_e": {"Al": 2.65, "Ca": 2.44, "N": -2.17, "O": -1.89, "Si": 3.04}}, "run_times": ["r²SCAN+rVV10 relaxation, perturbation theory with a field and Allen–Feldman sums in our DFT code (101 atoms): 449 s on 16 vCPUs (AMD EPYC)."]}